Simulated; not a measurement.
{"material": "amorphous Al₇₆Ca₁₃Si₁₁ oxide", "family": "silicate glasses and oxynitrides", "design": {"base": "Al", "second": "Ca", "second_percent": 13, "third": "Si", "third_percent": 11, "fourth": null, "fourth_percent": 0, "nitrogen": 0}, "nominal_atomic_percent": {"Al": 30.52, "Ca": 5.22, "O": 59.84, "Si": 4.42}, "method": "One cell of this glass, which learned potentials quenched from the melt and DFT then relaxed. One cell's values scatter about the glass's. Springs kept the hot anions from pairing. So fast a quench leaves more disorder than a real glass has, and the composition may really crystallise or unmix. VASP then calculated the cells in r²SCAN+rVV10 at one k-point, without spin. A cell counts as relaxed if no force is over 0.15 eV/Å. A learned potential proposes how the ions follow a strain or a field, and directions in which it slides are pinned. That can leave one cell's modulus a fifth too high. The moduli are Voigt's averages, an upper bound. Neighbours are counted within 1.32 times the cation's usual distance to its three nearest anions, and their means are over the cations. The mean bond length averages each kind of bond's median. The formation energy is from the elements' crystals and molecules, whose runs had their own cutoff and k-meshes, with no correction. The electrons' responses are plain r²SCAN's. The spectrum is of independent electrons on a finer mesh, with the empty bands raised by HSE06's shift. Tauc's line is fitted where α is 30,000 to 200,000 per cm, and no gap is given where it ends well below the cells' lowest transitions. The index is at 633 nm, from ε∞ in a finite field, with that spectrum's dispersion.", "check_against_measurements": {"summary": "Against measurements on dense films and bulk glasses of oxides and oxynitrides, this method's mean error, and its root-mean-square error in a change, were: density 1% low and 5% (45 cases); Young's modulus 18% low and 21% (29 cases); index 1% high and 3% (34 cases); dielectric constant κ 3% low and 37% (76 cases); Tauc gap 13% low and 23% (31 cases, and 1 with no value). Over amorphous materials of all sorts, they were 1% high and 2% for 50 bond lengths, and 1% high and 13% for 53 coordination numbers. No formation energy or thermal conductivity was compared.", "properties": {"density": {"bar": "met", "least_change_taken_as_resolved": "12%"}, "Young's modulus": {"bar": "missed, with an error in a change of 21% (23% among films), against a bar of 11% and 64% for predicting no change", "least_change_taken_as_resolved": "26%"}, "refractive index": {"bar": "missed, with an error in a change of 4.1% among films, against a bar of 3.5% and 19% for predicting no change", "least_change_taken_as_resolved": "7%"}, "dielectric constant κ": {"bar": "missed, with an error in a change of 37% (45% among films), against a bar of 15% and 90% for predicting no change", "least_change_taken_as_resolved": "57%"}, "Tauc gap": {"bar": "missed, with an error in a change of 23%, against a bar of 9% and 39% for predicting no change", "least_change_taken_as_resolved": "26%"}, "mean bond length": {"bar": "missed, with an error in a change of 2.7% among films, against a bar of 2% and 22% for predicting no change", "least_change_taken_as_resolved": "4%"}, "mean coordination number": {"bar": "missed, with an error in a change of 13% (15% among films), against a bar of 10% and 69% for predicting no change", "least_change_taken_as_resolved": "17%"}}}, "atoms_in_the_cell": {"Al": 30, "Ca": 5, "O": 58, "Si": 4}, "density_g_per_cm3": 3.065, "youngs_modulus_gpa": 132.918, "mean_coordination": 4.897, "mean_bond_length_angstrom": 1.914, "formation_energy_ev_per_atom": -3.214, "static_dielectric_constant": 8.261, "refractive_index": 1.664, "tauc_gap_ev": 5.705, "bulk_modulus_gpa": 96.49, "shear_modulus_gpa": 52.313, "electronic_dielectric_constant": 2.727, "hse06_gap_between_levels_at_gamma_ev": 5.737, "failures": [], "structure_from_the_learned_potential": {"cubic_cell_side_angstrom": 10.361, "positions_angstrom": {"Al": [[5.427, 2.161, 2.795], [10.205, 4.665, 0.238], [8.544, 2.02, 3.564], [4.926, 5.37, 2.852], [3.512, 8.619, 5.739], [10.355, 1.139, 6.111], [7.916, 5.458, 7.218], [7.831, 4.871, 1.854], [2.411, 1.079, 8.077], [8.048, 2.261, 6.938], [4.168, 9.744, 8.773], [5.293, 2.263, 7.432], [3.465, 6.974, 8.729], [8.584, 1.729, 0.827], [6.946, 9.587, 10.133], [6.168, 7.386, 5.233], [0.102, 6.727, 9.088], [4.906, 4.749, 8.309], [6.066, 3.872, 5.257], [3.816, 5.702, 5.834], [1.102, 6.878, 4.785], [8.893, 5.071, 4.248], [0.07, 3.152, 8.291], [1.338, 8.72, 7.676], [5.62, 1.971, 10.174], [10.207, 7.236, 2.217], [8.396, 8.168, 7.633], [0.489, 0.072, 2.779], [9.889, 8.93, 5.239], [7.768, 3.638, 9.364]], "Ca": [[3.007, 3.541, 0.157], [6.508, 0.04, 4.948], [2.664, 8.854, 0.94], [6.097, 6.713, 10.204], [10.331, 0.291, 9.439]], "O": [[8.855, 1.897, 5.282], [2.481, 4.643, 5.945], [2.804, 9.7, 4.619], [10.096, 7.777, 3.976], [0.424, 8.945, 1.794], [1.329, 3.572, 3.826], [4.682, 3.033, 9.015], [9.475, 1.465, 7.674], [8.527, 3.721, 3.093], [7.121, 2.7, 0.515], [0.009, 6.525, 0.54], [5.228, 8.729, 5.808], [7.01, 1.348, 3.065], [8.335, 0.201, 0.106], [5.566, 3.715, 3.604], [0.123, 0.093, 4.552], [1.753, 7.258, 8.764], [9.544, 2.749, 10.024], [4.107, 0.919, 7.529], [5.52, 0.24, 9.712], [8.726, 3.834, 7.702], [9.621, 1.341, 2.281], [8.78, 6.1, 2.774], [6.897, 2.219, 8.385], [4.553, 7.089, 2.327], [3.171, 8.772, 7.447], [0.706, 2.83, 6.339], [4.918, 3.932, 6.645], [3.358, 4.635, 2.417], [7.195, 8.44, 8.876], [0.729, 8.0, 6.169], [6.555, 8.256, 3.715], [5.253, 5.854, 4.741], [6.44, 2.153, 5.978], [10.088, 8.637, 8.571], [8.535, 9.355, 6.228], [2.876, 7.052, 5.135], [7.669, 4.667, 5.49], [1.062, 4.076, 1.34], [4.636, 2.182, 1.245], [6.67, 5.0, 8.555], [4.432, 1.279, 3.961], [6.212, 5.308, 1.664], [7.363, 6.999, 6.422], [4.295, 8.201, 9.685], [3.982, 5.498, 9.647], [0.051, 5.277, 5.223], [1.217, 0.171, 7.113], [0.485, 4.82, 8.98], [6.504, 8.57, 1.151], [4.429, 9.58, 2.451], [9.066, 6.506, 8.03], [2.176, 0.512, 2.426], [4.381, 6.28, 7.371], [2.533, 10.269, 9.454], [1.61, 2.392, 8.838], [8.431, 4.879, 0.221], [1.267, 6.165, 3.021]], "Si": [[1.167, 4.015, 5.374], [1.783, 4.646, 2.658], [5.551, 8.348, 2.434], [3.429, 0.16, 3.409]]}}, "structure_relaxed_by_dft": {"cubic_cell_side_angstrom": 10.356, "positions_angstrom": {"Al": [[5.412, 2.163, 2.793], [10.207, 4.659, 0.235], [8.529, 2.022, 3.568], [4.921, 5.374, 2.847], [3.509, 8.602, 5.736], [10.338, 1.132, 6.112], [7.918, 5.458, 7.214], [7.825, 4.873, 1.849], [2.405, 1.075, 8.066], [8.043, 2.26, 6.936], [4.167, 9.739, 8.773], [5.287, 2.265, 7.426], [3.47, 6.985, 8.709], [8.579, 1.734, 0.824], [6.942, 9.581, 10.124], [6.175, 7.383, 5.227], [0.109, 6.722, 9.087], [4.9, 4.752, 8.301], [6.068, 3.872, 5.248], [3.827, 5.681, 5.83], [1.106, 6.869, 4.791], [8.883, 5.082, 4.247], [0.074, 3.148, 8.287], [1.342, 8.719, 7.683], [5.622, 1.974, 10.16], [10.198, 7.235, 2.22], [8.4, 8.161, 7.63], [0.477, 0.078, 2.773], [9.894, 8.924, 5.238], [7.771, 3.639, 9.356]], "Ca": [[3.006, 3.545, 0.146], [6.507, 0.033, 4.96], [2.658, 8.815, 0.941], [6.098, 6.708, 10.192], [10.323, 0.291, 9.443]], "O": [[8.848, 1.9, 5.283], [2.486, 4.629, 5.958], [2.803, 9.676, 4.607], [10.095, 7.768, 3.981], [0.418, 8.94, 1.799], [1.339, 3.563, 3.834], [4.68, 3.038, 9.002], [9.468, 1.465, 7.678], [8.514, 3.724, 3.097], [7.119, 2.705, 0.509], [0.022, 6.519, 0.544], [5.225, 8.722, 5.802], [6.992, 1.352, 3.074], [8.325, 0.204, 0.104], [5.558, 3.718, 3.598], [0.119, 0.097, 4.547], [1.756, 7.256, 8.768], [9.542, 2.749, 10.018], [4.105, 0.915, 7.528], [5.519, 0.241, 9.701], [8.724, 3.832, 7.701], [9.602, 1.342, 2.283], [8.776, 6.1, 2.767], [6.891, 2.219, 8.383], [4.536, 7.094, 2.337], [3.176, 8.751, 7.448], [0.701, 2.822, 6.344], [4.92, 3.939, 6.633], [3.357, 4.633, 2.413], [7.189, 8.438, 8.862], [0.735, 7.993, 6.174], [6.554, 8.26, 3.712], [5.261, 5.854, 4.734], [6.437, 2.156, 5.974], [10.086, 8.634, 8.572], [8.55, 9.359, 6.238], [2.876, 7.031, 5.139], [7.666, 4.665, 5.493], [1.058, 4.063, 1.341], [4.634, 2.183, 1.235], [6.669, 4.995, 8.545], [4.407, 1.292, 3.96], [6.207, 5.319, 1.661], [7.371, 7.0, 6.416], [4.299, 8.198, 9.686], [3.979, 5.504, 9.636], [0.048, 5.271, 5.226], [1.214, 0.166, 7.101], [0.495, 4.817, 8.971], [6.497, 8.568, 1.144], [4.429, 9.592, 2.441], [9.066, 6.501, 8.034], [2.162, 0.516, 2.421], [4.386, 6.281, 7.361], [2.517, 10.246, 9.433], [1.612, 2.388, 8.834], [8.433, 4.877, 0.218], [1.262, 6.153, 3.028]], "Si": [[1.166, 4.01, 5.383], [1.782, 4.635, 2.659], [5.545, 8.353, 2.431], [3.417, 0.163, 3.402]]}}, "run_times": ["melt and quench on the learned potential PET-MAD-S 1.6 (with VASP's single points, to correct its pressure), 6 runs (97 to 100 atoms): 5,249 to 7,150 s each on 4 vCPUs (AMD EPYC).", "r²SCAN+rVV10 relaxation in VASP, 6 runs (97 to 100 atoms): 255 to 456 s each on 16 vCPUs (AMD EPYC, Intel Xeon).", "r²SCAN response to a field in VASP, 4 runs (97 to 100 atoms): 816 to 1,364 s each on 16 vCPUs (AMD EPYC).", "r²SCAN+rVV10 force constants in VASP, 4 runs (97 to 100 atoms): 451 to 684 s each on 16 vCPUs (AMD EPYC, Intel Xeon).", "r²SCAN+rVV10 elastic constants in VASP, 6 runs (97 to 100 atoms): 676 to 1,178 s each on 16 vCPUs (AMD EPYC).", "HSE06 levels in VASP, 4 runs (97 to 100 atoms): 101 to 148 s each on 16 vCPUs (AMD EPYC).", "r²SCAN optical spectrum in VASP, 4 runs (97 to 100 atoms): 256 to 621 s each on 16 vCPUs (AMD EPYC)."]}